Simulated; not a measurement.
{"formula": "U3Ir3Sb4", "space_group": "I-43d", "property": "electric field gradients and quadrupole couplings", "method": {"name": "r²SCAN", "program": "our DFT code", "known_error": "In our tests on 74 crystals, none a known magnet or with a U, 83 quadrupole couplings lay typically 10% from the measured ones, but small ones can be far off, and in four salts with nearly degenerate d orbitals Fe's Mössbauer splittings were mostly 1.6 to 3 times too large."}, "notes": ["The gradients are for atoms at rest. Vzz is the tensor's principal value of largest size. A coupling is the size of eQVzz/h, for the isotope's tabulated quadrupole moment Q (Stone, IAEA, INDC(NDS)-0833, 2021). The gradients are calculated with harder PAW data than usual, which can change the gradients at elements other than Ir by about a tenth.", "Spin–orbit coupling is left out, which can move the gradients at and beside U, Ir and Sb. In our tests it moved some heavy elements' by next to nothing, and Bi's in Bi₂Se₃ by over half.", "The gradient at Ir is less sure than the known error says. In our repeats of gradients over 0.3 × 10²¹ V/m² that passed our other checks, our DFT code's and VASP's sizes differed by over a quarter at 17 of 48 sites of Ni and 12 of 44 of Ir, against 4% of all others.", "The remaining notes are on the crystal's structure and ground state.", "A partly filled 5f shell has several states in r²SCAN, and a calculation can end in one that is up to 0.1 eV per atom above the lowest, with another gap and another ranking of the magnetic orders. In our tests, r²SCAN's volumes for metals with moments on uranium ran from 4% too small to 7% too large.", "DFT can miss strong correlation in the 5f bands of uranium, so the real states at the Fermi level may be quite different.", "r²SCAN can give a metal moments that are too large, or that the real one lacks, and can choose the wrong order."], "caution": "Some of these results are doubtful; see the notes after them.", "structure": {"cell": {"a": 9.683}, "sites": [["U", "12a", 0.375, 0, 0.25], ["Ir", "12b", 0.875, 0, 0.25], ["Sb", "16c", 0.0835, 0.0835, 0.0835]], "relaxed_in": "r²SCAN", "starting_structure": "a calculated one from the Materials Project"}, "values": {"sites": {"U": {"Vzz_1e21_V_per_m2": null}, "Sb": {"Vzz_1e21_V_per_m2": -7.2, "asymmetry": 0.13, "isotope": "121Sb", "quadrupole_coupling_size_MHz": 94.6, "highest_NQR_line_MHz": 28.3}}}, "ground_state": {"method": "r²SCAN", "program": "our DFT code", "energy_above_hull_meV_per_atom": 0, "magnetic_order": "ferrimagnetic", "kind_of_order_is_decided_in_this_method": false}, "notes_on_the_results": {"notes": ["In 10²¹ V/m², Vzz comes out as −15.1 (asymmetry 0.72) at U. That isn't given as a value, since the f shell may be partly filled, and this calculation can't be relied on for which of its orbitals are filled.", "By Löwdin's projections, Ir's d orbitals hold 8.04 electrons, and dxy + dx²−y² − (dxz + dyz)/2 − dz² is −0.01, with z along the axis of Vzz. These counts move charge from anions to cations, so they compare only between sites with like neighbours, and to about 0.03 electron. A positive imbalance makes Vzz more positive, but uneven p orbitals, which aren't counted, often outweigh it.", "At Sb, a coarser mesh of k-points may change the gradient by up to a quarter, or by 0.04 × 10²¹ V/m² where it is small.", "The gradients are those of the magnetic state, whose order, uneven filling of the orbitals or slight distortion can give a site a gradient or an asymmetry that the structure's symmetry forbids. Where it makes a site's atoms differ, the largest is given. Vzz runs from −1.30 to +3.74 at Ir and from −15.1 to +12.9 at U. An NQR line leaves out the hyperfine field of that order, which would split it.", "The remaining notes are on the crystal's structure and ground state.", "The ground state's moments on uranium are the spins alone, without the orbital moments that spin–orbit coupling brings. The real moments on uranium, and their order, may be quite different, and in many such metals they vanish.", "The magnetic order is undecided, since the lowest states are too close to rank with confidence.", "A distortion to a lower symmetry strains the crystal by up to 0.4% and shifts atoms by up to 0.04 Å, which is averaged out in the structure that is given.", "Spin–orbit coupling takes the ground state's density of states at the Fermi level from 0.85 to 0.62 per eV per atom. So large a change may come from a sharp peak, and is then unreliable."]}, "run_times": {"this_property": ["Our DFT code, r²SCAN single point with electric field gradients (20 atoms, 500 k-points, spin-polarised, 800 eV cutoff): 30 min on 32 vCPUs (AMD EPYC).", "Our DFT code, r²SCAN single point with electric field gradients (20 atoms, 192 k-points, spin-polarised, 800 eV cutoff): 22 min on 16 vCPUs (AMD EPYC).", "Our DFT code, r²SCAN single point (20 atoms, 6×6×6 k-mesh, spin-polarised): 7.8 min on 16 vCPUs (AMD EPYC).", "Together these used 24 vCPU-hours."]}}